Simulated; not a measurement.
{"formula": "Ni4Pd4Cu5", "space_group": "I4/m", "property": "magnetic ground state among collinear orders", "method": {"name": "r²SCAN", "program": "dft", "known_error": "On metals of V to Ni other than oxides and halides in our tests, it told rightly whether a magnet has a net moment or is an antiferromagnet in 82 of 96, made strong magnets' net moments 14% too large on average, and gave moments to 13 of 22 that have no magnetic order. Its competing phases and elements may have used any of our builds. Put on one zero, their energies agreed within 0.13 meV per atom in nine of ten, but about one magnetic run in fifty ended in another state."}, "notes": ["The moments are spins alone, and a site's is that within a sphere whose radius is about 0.4 of its atom's shortest bond.", "Moments that are too large can reverse the polarisation's sign, as they do in iron.", "In our tests r²SCAN made most magnetic metals' net moments too large, a few by over half. A weak moment can be several times too large, and even a large one may not be real."], "caution": "Some of these results are doubtful; see the notes after them.", "values": {"magnetic_order": "ferromagnetic", "kind_of_order_is_decided_in_this_method": true, "net_moment_μB_per_formula_unit": 3.62, "magnetisation_T": 0.26, "site_moments_μB": {"Ni": 0.86, "Pd": 0.11}, "spin_polarisation_at_fermi_level_percent": -65, "list_of_orders": [{"order": "parallel spins", "energy_meV_per_magnetic_atom": 0}, {"order": "spins opposed in none of the Ni–Ni pairs at 2.42 Å, none at 2.51 Å, none at 3.68 Å and half at 4.61 Å", "energy_meV_per_magnetic_atom": 9.0}, {"order": "spins opposed in none of the Ni–Ni pairs at 2.42 Å, none at 2.51 Å, none at 3.68 Å and all at 4.61 Å", "energy_meV_per_magnetic_atom": 19.9}, {"order": "spins opposed in 1/4 of the Ni–Ni pairs at 2.42 Å, 1/4 at 2.51 Å, half at 3.68 Å and half at 4.61 Å", "energy_meV_per_magnetic_atom": 41}, {"order": "spins opposed in all of the Ni–Ni pairs at 2.42 Å, half at 2.51 Å, none at 3.68 Å and half at 4.61 Å (0.5 to 0.8 μB on Ni)", "energy_meV_per_magnetic_atom": 67}]}, "structure": {"cell": {"a": 9.345, "c": 3.676}, "sites": [["Ni", "8h", 0.0761, 0.3949, 0], ["Pd", "8h", 0.1464, 0.7677, 0], ["Cu", "2a", 0, 0, 0], ["Cu", "8h", 0.3086, 0.5403, 0]], "relaxed_in": "r²SCAN", "starting_structure": "a calculated one from the Alexandria database"}, "ground_state": {"method": "r²SCAN", "program": "dft", "energy_above_hull_meV_per_atom": 65}, "notes_on_the_results": {"notes": ["By their coarse meshes of k-points, the list's energies can be several meV off.", "The polarisation is averaged over about 0.1 eV, and is negative since it favours the minority spin.", "This is the lowest state found from 12 collinear starts. The list's distances and energies, per Ni, are from rougher runs with fewer k-points, on the structure relaxed from parallel spins. With the two compared states relaxed and with the full k-points, the best other state lies 10.5 meV per Ni higher. The list leaves out further states, from +50 up."]}}